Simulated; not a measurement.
{"series": "HCl splitting across the bonds of amorphous SiOₓ with x = 1.75", "what_changes": "the bond", "about": "These values are gathered from the members' own records, and the series may have further members that aren't given here. A pair of members is compared in the methods that have both. The methods disagree on it if two put it in opposite orders, each by more than any stated margin, and it's otherwise too close to tell if one is within that margin. Signs are counted likewise. A percentage is null where the mean size is within the margin. Agreement between methods doesn't show that they're right.", "quantities": [{"quantity": "the lowest top over the free gas, in eV", "methods_and_checks": ["Plane-wave PAW DFT in VASP 6.6.1, at Γ, in periodic amorphous cells with no surface, which a learned potential quenched or annealed and DFT relaxed. The learned potential PET-MAD searched the bonds, and r²SCAN+rVV10 repeated a few. The other methods are single points at its structures. A molecule H–Y splits across a bond M–X, to give M–Y and X–H. It reacts, with no second one to help it, and energies have no zero-point term. A top is a path's highest saddle, and its barrier counts from the lowest minimum found before it, inside the film. A lowest value is among the few bonds that DFT repeated, and a typical one is a mean over about three near the potential's median. Energies over the free gas include the strain of making room in a cell of fixed volume, which a surface would spare, and which can outweigh the bonds' own energies in a dense film or for a large molecule. At a metal, Y usually ends among several cations, of which M is only one and needn't be the nearest, so a film's different bonds can give much the same products. In a silicate X may have no second Si, so that the reaction there cuts no bridge between two Si. These reactions missed our thin check against measurements: the lowest energies of reaction were about 1.1 eV (530%) too low, the measured ones lay between our lowest and typical ones, and one of three orders was wrong. In small molecules all four functionals put such tops about 0.2 eV (15%) under CCSD(T)'s, so their agreement doesn't bound the error. A typical value is also unsure by about 0.2 eV (11 to 27%), from the choice of bonds. In films with a metal, a harder search moved values by up to 0.4 eV (about half their size), and a large molecule's typical ones by far more."], "members": [{"member": "Si–O", "r²SCAN+rVV10": 0.25, "r²SCAN": 0.53, "rev-vdW-DF2": 0.27, "PBE0-D3(BJ)": 0.28}, {"member": "Si–Si", "r²SCAN+rVV10": 0.92, "r²SCAN": 1.19, "rev-vdW-DF2": 1.07, "PBE0-D3(BJ)": 1.1}], "agreement": {"margin": 0.1, "all methods": {"on_each_member's_sign": {"agree": 2, "disagree": 0}, "on_each_pair's_order": {"agree": 1, "disagree": 0}}, "r²SCAN against r²SCAN+rVV10": {"on_each_member's_sign": {"agree": 2, "disagree": 0}, "on_each_pair's_order": {"agree": 1, "disagree": 0}, "mean_difference": 0.275, "mean_absolute_difference_as_percent_of_the_mean_size": 47.0, "mean_absolute_difference_in_changes_between_members_as_percent_of_their_mean_size": 1.5}, "rev-vdW-DF2 against r²SCAN+rVV10": {"on_each_member's_sign": {"agree": 2, "disagree": 0}, "on_each_pair's_order": {"agree": 1, "disagree": 0}, "mean_difference": 0.085, "mean_absolute_difference_as_percent_of_the_mean_size": 14.5, "mean_absolute_difference_in_changes_between_members_as_percent_of_their_mean_size": 19.4}, "PBE0-D3(BJ) against r²SCAN+rVV10": {"on_each_member's_sign": {"agree": 2, "disagree": 0}, "on_each_pair's_order": {"agree": 1, "disagree": 0}, "mean_difference": 0.105, "mean_absolute_difference_as_percent_of_the_mean_size": 17.9, "mean_absolute_difference_in_changes_between_members_as_percent_of_their_mean_size": 22.4}}}, {"quantity": "the barrier at the bond with the lowest top, in eV", "methods_and_checks": ["Plane-wave PAW DFT in VASP 6.6.1, at Γ, in periodic amorphous cells with no surface, which a learned potential quenched or annealed and DFT relaxed. The learned potential PET-MAD searched the bonds, and r²SCAN+rVV10 repeated a few. The other methods are single points at its structures. A molecule H–Y splits across a bond M–X, to give M–Y and X–H. It reacts, with no second one to help it, and energies have no zero-point term. A top is a path's highest saddle, and its barrier counts from the lowest minimum found before it, inside the film. A lowest value is among the few bonds that DFT repeated, and a typical one is a mean over about three near the potential's median. Energies over the free gas include the strain of making room in a cell of fixed volume, which a surface would spare, and which can outweigh the bonds' own energies in a dense film or for a large molecule. At a metal, Y usually ends among several cations, of which M is only one and needn't be the nearest, so a film's different bonds can give much the same products. In a silicate X may have no second Si, so that the reaction there cuts no bridge between two Si. These reactions missed our thin check against measurements: the lowest energies of reaction were about 1.1 eV (530%) too low, the measured ones lay between our lowest and typical ones, and one of three orders was wrong. In small molecules all four functionals put such tops about 0.2 eV (15%) under CCSD(T)'s, so their agreement doesn't bound the error. A typical value is also unsure by about 0.2 eV (11 to 27%), from the choice of bonds. In films with a metal, a harder search moved values by up to 0.4 eV (about half their size), and a large molecule's typical ones by far more."], "members": [{"member": "Si–O", "r²SCAN+rVV10": 0.59, "r²SCAN": 0.58, "rev-vdW-DF2": 0.5, "PBE0-D3(BJ)": 0.58}, {"member": "Si–Si", "r²SCAN+rVV10": 1.41, "r²SCAN": 1.42, "rev-vdW-DF2": 1.5, "PBE0-D3(BJ)": 1.55}], "agreement": {"margin": 0.1, "all methods": {"on_each_member's_sign": {"agree": 2, "disagree": 0}, "on_each_pair's_order": {"agree": 1, "disagree": 0}}, "r²SCAN against r²SCAN+rVV10": {"on_each_member's_sign": {"agree": 2, "disagree": 0}, "on_each_pair's_order": {"agree": 1, "disagree": 0}, "mean_difference": 0.0, "mean_absolute_difference_as_percent_of_the_mean_size": 1.0, "mean_absolute_difference_in_changes_between_members_as_percent_of_their_mean_size": 2.4}, "rev-vdW-DF2 against r²SCAN+rVV10": {"on_each_member's_sign": {"agree": 2, "disagree": 0}, "on_each_pair's_order": {"agree": 1, "disagree": 0}, "mean_difference": 0.0, "mean_absolute_difference_as_percent_of_the_mean_size": 9.0, "mean_absolute_difference_in_changes_between_members_as_percent_of_their_mean_size": 22.0}, "PBE0-D3(BJ) against r²SCAN+rVV10": {"on_each_member's_sign": {"agree": 2, "disagree": 0}, "on_each_pair's_order": {"agree": 1, "disagree": 0}, "mean_difference": 0.065, "mean_absolute_difference_as_percent_of_the_mean_size": 7.5, "mean_absolute_difference_in_changes_between_members_as_percent_of_their_mean_size": 18.3}}}, {"quantity": "the lowest energy of reaction, in eV", "methods_and_checks": ["Plane-wave PAW DFT in VASP 6.6.1, at Γ, in periodic amorphous cells with no surface, which a learned potential quenched or annealed and DFT relaxed. The learned potential PET-MAD searched the bonds, and r²SCAN+rVV10 repeated a few. The other methods are single points at its structures. A molecule H–Y splits across a bond M–X, to give M–Y and X–H. It reacts, with no second one to help it, and energies have no zero-point term. A top is a path's highest saddle, and its barrier counts from the lowest minimum found before it, inside the film. A lowest value is among the few bonds that DFT repeated, and a typical one is a mean over about three near the potential's median. Energies over the free gas include the strain of making room in a cell of fixed volume, which a surface would spare, and which can outweigh the bonds' own energies in a dense film or for a large molecule. At a metal, Y usually ends among several cations, of which M is only one and needn't be the nearest, so a film's different bonds can give much the same products. In a silicate X may have no second Si, so that the reaction there cuts no bridge between two Si. These reactions missed our thin check against measurements: the lowest energies of reaction were about 1.1 eV (530%) too low, the measured ones lay between our lowest and typical ones, and one of three orders was wrong. In small molecules all four functionals put such tops about 0.2 eV (15%) under CCSD(T)'s, so their agreement doesn't bound the error. A typical value is also unsure by about 0.2 eV (11 to 27%), from the choice of bonds. In films with a metal, a harder search moved values by up to 0.4 eV (about half their size), and a large molecule's typical ones by far more."], "members": [{"member": "Si–O", "r²SCAN+rVV10": -0.36, "r²SCAN": -0.07, "rev-vdW-DF2": -0.16, "PBE0-D3(BJ)": -0.33}, {"member": "Si–Si", "r²SCAN+rVV10": -0.97, "r²SCAN": -0.72, "rev-vdW-DF2": -0.72, "PBE0-D3(BJ)": -0.87}], "agreement": {"margin": 0.1, "all methods": {"on_each_member's_sign": {"agree": 1, "disagree": 0, "too_close_to_tell": 1}, "on_each_pair's_order": {"agree": 1, "disagree": 0}}, "r²SCAN against r²SCAN+rVV10": {"on_each_member's_sign": {"agree": 1, "disagree": 0, "too_close_to_tell": 1}, "on_each_pair's_order": {"agree": 1, "disagree": 0}, "mean_difference": 0.27, "mean_absolute_difference_as_percent_of_the_mean_size": 40.6, "mean_absolute_difference_in_changes_between_members_as_percent_of_their_mean_size": 6.6}, "rev-vdW-DF2 against r²SCAN+rVV10": {"on_each_member's_sign": {"agree": 2, "disagree": 0}, "on_each_pair's_order": {"agree": 1, "disagree": 0}, "mean_difference": 0.225, "mean_absolute_difference_as_percent_of_the_mean_size": 33.8, "mean_absolute_difference_in_changes_between_members_as_percent_of_their_mean_size": 8.2}, "PBE0-D3(BJ) against r²SCAN+rVV10": {"on_each_member's_sign": {"agree": 2, "disagree": 0}, "on_each_pair's_order": {"agree": 1, "disagree": 0}, "mean_difference": 0.065, "mean_absolute_difference_as_percent_of_the_mean_size": 9.8, "mean_absolute_difference_in_changes_between_members_as_percent_of_their_mean_size": 11.5}}}, {"quantity": "a typical top over the free gas, in eV", "methods_and_checks": ["Plane-wave PAW DFT in VASP 6.6.1, at Γ, in periodic amorphous cells with no surface, which a learned potential quenched or annealed and DFT relaxed. The learned potential PET-MAD searched the bonds, and r²SCAN+rVV10 repeated a few. The other methods are single points at its structures. A molecule H–Y splits across a bond M–X, to give M–Y and X–H. It reacts, with no second one to help it, and energies have no zero-point term. A top is a path's highest saddle, and its barrier counts from the lowest minimum found before it, inside the film. A lowest value is among the few bonds that DFT repeated, and a typical one is a mean over about three near the potential's median. Energies over the free gas include the strain of making room in a cell of fixed volume, which a surface would spare, and which can outweigh the bonds' own energies in a dense film or for a large molecule. At a metal, Y usually ends among several cations, of which M is only one and needn't be the nearest, so a film's different bonds can give much the same products. In a silicate X may have no second Si, so that the reaction there cuts no bridge between two Si. These reactions missed our thin check against measurements: the lowest energies of reaction were about 1.1 eV (530%) too low, the measured ones lay between our lowest and typical ones, and one of three orders was wrong. In small molecules all four functionals put such tops about 0.2 eV (15%) under CCSD(T)'s, so their agreement doesn't bound the error. A typical value is also unsure by about 0.2 eV (11 to 27%), from the choice of bonds. In films with a metal, a harder search moved values by up to 0.4 eV (about half their size), and a large molecule's typical ones by far more."], "members": [{"member": "Si–O", "note": "It's over 3 bonds.", "r²SCAN+rVV10": 1.72, "r²SCAN": 2.01, "rev-vdW-DF2": 1.72, "PBE0-D3(BJ)": 1.78}, {"member": "Si–Si", "note": "It's over 3 bonds. The potential found a path of this reaction's own at only 12 of 24 random bonds.", "r²SCAN+rVV10": 1.46, "r²SCAN": 1.76, "rev-vdW-DF2": 1.61, "PBE0-D3(BJ)": 1.65}], "agreement": {"margin": 0.1, "all methods": {"on_each_member's_sign": {"agree": 2, "disagree": 0}, "on_each_pair's_order": {"agree": 1, "disagree": 0}}, "r²SCAN against r²SCAN+rVV10": {"on_each_member's_sign": {"agree": 2, "disagree": 0}, "on_each_pair's_order": {"agree": 1, "disagree": 0}, "mean_difference": 0.295, "mean_absolute_difference_as_percent_of_the_mean_size": 18.6, "mean_absolute_difference_in_changes_between_members_as_percent_of_their_mean_size": 3.8}, "rev-vdW-DF2 against r²SCAN+rVV10": {"on_each_member's_sign": {"agree": 2, "disagree": 0}, "on_each_pair's_order": {"agree": 1, "disagree": 0}, "mean_difference": 0.075, "mean_absolute_difference_as_percent_of_the_mean_size": 4.7, "mean_absolute_difference_in_changes_between_members_as_percent_of_their_mean_size": 57.7}, "PBE0-D3(BJ) against r²SCAN+rVV10": {"on_each_member's_sign": {"agree": 2, "disagree": 0}, "on_each_pair's_order": {"agree": 1, "disagree": 0}, "mean_difference": 0.125, "mean_absolute_difference_as_percent_of_the_mean_size": 7.9, "mean_absolute_difference_in_changes_between_members_as_percent_of_their_mean_size": 50.0}}}, {"quantity": "a typical barrier, in eV", "methods_and_checks": ["Plane-wave PAW DFT in VASP 6.6.1, at Γ, in periodic amorphous cells with no surface, which a learned potential quenched or annealed and DFT relaxed. The learned potential PET-MAD searched the bonds, and r²SCAN+rVV10 repeated a few. The other methods are single points at its structures. A molecule H–Y splits across a bond M–X, to give M–Y and X–H. It reacts, with no second one to help it, and energies have no zero-point term. A top is a path's highest saddle, and its barrier counts from the lowest minimum found before it, inside the film. A lowest value is among the few bonds that DFT repeated, and a typical one is a mean over about three near the potential's median. Energies over the free gas include the strain of making room in a cell of fixed volume, which a surface would spare, and which can outweigh the bonds' own energies in a dense film or for a large molecule. At a metal, Y usually ends among several cations, of which M is only one and needn't be the nearest, so a film's different bonds can give much the same products. In a silicate X may have no second Si, so that the reaction there cuts no bridge between two Si. These reactions missed our thin check against measurements: the lowest energies of reaction were about 1.1 eV (530%) too low, the measured ones lay between our lowest and typical ones, and one of three orders was wrong. In small molecules all four functionals put such tops about 0.2 eV (15%) under CCSD(T)'s, so their agreement doesn't bound the error. A typical value is also unsure by about 0.2 eV (11 to 27%), from the choice of bonds. In films with a metal, a harder search moved values by up to 0.4 eV (about half their size), and a large molecule's typical ones by far more."], "members": [{"member": "Si–O", "note": "It's over 3 bonds.", "r²SCAN+rVV10": 1.62, "r²SCAN": 1.63, "rev-vdW-DF2": 1.5, "PBE0-D3(BJ)": 1.65}, {"member": "Si–Si", "note": "It's over 3 bonds. The potential found a path of this reaction's own at only 12 of 24 random bonds.", "r²SCAN+rVV10": 1.73, "r²SCAN": 1.74, "rev-vdW-DF2": 1.8, "PBE0-D3(BJ)": 1.88}], "agreement": {"margin": 0.1, "all methods": {"on_each_member's_sign": {"agree": 2, "disagree": 0}, "on_each_pair's_order": {"agree": 1, "disagree": 0}}, "r²SCAN against r²SCAN+rVV10": {"on_each_member's_sign": {"agree": 2, "disagree": 0}, "on_each_pair's_order": {"agree": 1, "disagree": 0}, "mean_difference": 0.01, "mean_absolute_difference_as_percent_of_the_mean_size": 0.6, "mean_absolute_difference_in_changes_between_members_as_percent_of_their_mean_size": 0.0}, "rev-vdW-DF2 against r²SCAN+rVV10": {"on_each_member's_sign": {"agree": 2, "disagree": 0}, "on_each_pair's_order": {"agree": 1, "disagree": 0}, "mean_difference": -0.025, "mean_absolute_difference_as_percent_of_the_mean_size": 5.7, "mean_absolute_difference_in_changes_between_members_as_percent_of_their_mean_size": 172.7}, "PBE0-D3(BJ) against r²SCAN+rVV10": {"on_each_member's_sign": {"agree": 2, "disagree": 0}, "on_each_pair's_order": {"agree": 1, "disagree": 0}, "mean_difference": 0.09, "mean_absolute_difference_as_percent_of_the_mean_size": 5.4, "mean_absolute_difference_in_changes_between_members_as_percent_of_their_mean_size": 109.1}}}, {"quantity": "a typical energy of reaction, in eV", "methods_and_checks": ["Plane-wave PAW DFT in VASP 6.6.1, at Γ, in periodic amorphous cells with no surface, which a learned potential quenched or annealed and DFT relaxed. The learned potential PET-MAD searched the bonds, and r²SCAN+rVV10 repeated a few. The other methods are single points at its structures. A molecule H–Y splits across a bond M–X, to give M–Y and X–H. It reacts, with no second one to help it, and energies have no zero-point term. A top is a path's highest saddle, and its barrier counts from the lowest minimum found before it, inside the film. A lowest value is among the few bonds that DFT repeated, and a typical one is a mean over about three near the potential's median. Energies over the free gas include the strain of making room in a cell of fixed volume, which a surface would spare, and which can outweigh the bonds' own energies in a dense film or for a large molecule. At a metal, Y usually ends among several cations, of which M is only one and needn't be the nearest, so a film's different bonds can give much the same products. In a silicate X may have no second Si, so that the reaction there cuts no bridge between two Si. These reactions missed our thin check against measurements: the lowest energies of reaction were about 1.1 eV (530%) too low, the measured ones lay between our lowest and typical ones, and one of three orders was wrong. In small molecules all four functionals put such tops about 0.2 eV (15%) under CCSD(T)'s, so their agreement doesn't bound the error. A typical value is also unsure by about 0.2 eV (11 to 27%), from the choice of bonds. In films with a metal, a harder search moved values by up to 0.4 eV (about half their size), and a large molecule's typical ones by far more."], "members": [{"member": "Si–O", "note": "It's over 3 bonds.", "r²SCAN+rVV10": 1.0, "r²SCAN": 1.29, "rev-vdW-DF2": 1.04, "PBE0-D3(BJ)": 1.04}, {"member": "Si–Si", "note": "It's over 3 bonds. The potential found a path of this reaction's own at only 12 of 24 random bonds.", "r²SCAN+rVV10": 0.19, "r²SCAN": 0.47, "rev-vdW-DF2": 0.42, "PBE0-D3(BJ)": 0.28}], "agreement": {"margin": 0.1, "all methods": {"on_each_member's_sign": {"agree": 2, "disagree": 0}, "on_each_pair's_order": {"agree": 1, "disagree": 0}}, "r²SCAN against r²SCAN+rVV10": {"on_each_member's_sign": {"agree": 2, "disagree": 0}, "on_each_pair's_order": {"agree": 1, "disagree": 0}, "mean_difference": 0.285, "mean_absolute_difference_as_percent_of_the_mean_size": 47.9, "mean_absolute_difference_in_changes_between_members_as_percent_of_their_mean_size": 1.2}, "rev-vdW-DF2 against r²SCAN+rVV10": {"on_each_member's_sign": {"agree": 2, "disagree": 0}, "on_each_pair's_order": {"agree": 1, "disagree": 0}, "mean_difference": 0.135, "mean_absolute_difference_as_percent_of_the_mean_size": 22.7, "mean_absolute_difference_in_changes_between_members_as_percent_of_their_mean_size": 23.5}, "PBE0-D3(BJ) against r²SCAN+rVV10": {"on_each_member's_sign": {"agree": 2, "disagree": 0}, "on_each_pair's_order": {"agree": 1, "disagree": 0}, "mean_difference": 0.065, "mean_absolute_difference_as_percent_of_the_mean_size": 10.9, "mean_absolute_difference_in_changes_between_members_as_percent_of_their_mean_size": 6.2}}}]}